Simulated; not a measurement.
{"formula": "TaSiAs", "space_group": "P4/nmm", "property": "dilute substitutional solute", "of": {"solute": "Hf"}, "method": {"name": "r²SCAN supercell, relaxed in a fixed cell and corrected for its strain", "program": "dft", "known_error": "In pure non-magnetic metals, plain r²SCAN missed 22 measured heats of solution by 0.13 eV on average and up to 0.5, 32 changes of volume by 0.6 Å³ and up to 3.8, with transition metals' the worst, and 18 bindings with a vacancy by 0.07 eV and up to 0.2, and all three heats at saturation were 0.3 to 0.7 eV too high; no compound was checked."}, "notes": ["One atom of Hf took the place of one of Ta or As or Si in a supercell of 48 atoms that repeats every 9.9 Å, and the atoms were relaxed in the fixed cell. Each of three unlike sites was calculated.", "The values leave out spin–orbit coupling."], "values": {"replaces": "Ta", "heat_of_solution_from_its_element_eV": -2.03, "chemical_potential_of_the_replaced_atom_for_that_heat_from_its_element_eV": -1.39, "heat_of_solution_at_saturation_eV": 0.03, "change_of_volume_Å3_per_solute_atom": 3.8}, "structure": {"origin_choice": 2, "cell": {"a": 3.502, "c": 7.869}, "sites": [["Ta", "2c", 0.25, 0.25, 0.2546], ["Si", "2a", 0.75, 0.25, 0], ["As", "2c", 0.25, 0.25, 0.6126]], "relaxed_in": "r²SCAN", "starting_structure": "a measured one from the Crystallography Open Database"}, "ground_state": {"method": "r²SCAN", "program": "dft", "energy_above_hull_meV_per_atom": 0, "magnetic_order": "none"}, "notes_on_the_results": {"notes": ["Its heat of solution on Ta is −2.03 eV, counted from hcp Hf (space group P6_3/mmc), so dissolving it gives off heat. That is for the growth of the host that favours the solute most, with a chemical potential, counted from the element at 0 K, of −1.39 eV for Ta, in equilibrium with solid SiAs (structure by analogy). The heat would be 1.94 eV on As and 2.86 eV on Si, in the growth that favours each. So those differences needn't be site preferences. The Hf prefers the site of Ta to that of As by 4.34 eV where the host is grown poorest in Ta, the site of Ta to that of As by 3.52 eV where it is poorest in As, and the site of Ta to that of As by 3.65 eV where it is poorest in Si. At saturation the heat on Ta is 0.03 eV, with chemical potentials, counted from the elements at 0 K, of −2.04 eV for Hf and −1.38 eV for Ta, in equilibrium with elemental Si and solid HfAs from the Materials Project. With little or no cost even then, it may dissolve far beyond the dilute limit, or form a compound that isn't listed.", "With the Hf on Ta, relaxing moves the nearest atoms: 4 Si by 0.01 Å outwards; 5 As by 0.03 Å outwards. The Hf ends 0.04 Å off the site, and as nearest neighbours has 5 As at 2.70 to 2.81 Å and 4 Si at 2.71 Å. By the cell's stress and the host's bulk modulus, each atom of Hf would swell the crystal by 3.8 Å³, or 24% of a mean atom's volume. This state has no moments, and no run started with one on the solute.", "On As the Hf would change the volume by +7.6 Å³, and has 5 Ta at 2.76 to 2.86 Å and 4 As at 2.87 Å. On Si it would change the volume by +14.1 Å³, and has 4 Si at 2.57 Å and 4 Ta at 2.77 Å.", "No site between the atoms was calculated. Each cell was relaxed again after the Hf had been pushed 0.3 Å off its place, so that no symmetry could hold it. That gained no more than 0.02 eV. A lower form may still have been missed. Zero-point motion and the entropy of vibrations are left out."]}, "run_times": {"this_property": ["Choice of a supercell: 2 s on 16 vCPUs (AMD EPYC).", "r²SCAN single point, 3 runs (6 atoms, 1,600 k-points): 12 to 14 s each on 4 vCPUs (AMD EPYC), summing to 39 s.", "r²SCAN single point, 6 runs (48 atoms): from 30 s (3×3×3 k-mesh, spin-polarised) to 58 s (200 k-points) on 16 vCPUs (AMD EPYC), summing to 4.2 min.", "r²SCAN relaxation in a fixed cell, 9 runs (48 atoms, 3×3×3 k-mesh): from 21 s (4 steps) to 66 s (6 steps) on 16 vCPUs (AMD EPYC), summing to 5.8 min.", "Together these used 2.7 vCPU-hours.", "Its runs, timed or not, include those on the perfect crystal, but not any shared ones behind its elements' energies and its competing phases."]}}